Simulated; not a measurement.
{"formula": "KFeUS3", "space_group": "Cmcm", "property": "magnetic ground state among collinear orders", "method": {"name": "r²SCAN", "program": "dft", "known_error": "On compounds of Ce, Yb and the actinides in our tests, it told rightly whether a magnet has a net moment or is an antiferromagnet in 29 of 41, and gave moments to 30 of 43 that have no magnetic order. Its competing phases and elements may have used any of our builds. Put on one zero, their energies agreed within 0.13 meV per atom in nine of ten, but about one magnetic run in fifty ended in another state."}, "notes": ["The moments are spins alone, and a site's is that within a sphere whose radius is about 0.4 of its atom's shortest bond.", "A label such as S1 counts that element's sites, in the structure's order.", "The values with spin–orbit coupling rest on a further run, with no atom moved and the spins started along c. All the others leave it out. A small change in an actinide's spin doesn't show that the coupling matters little.", "A partly filled 5f shell has several states in r²SCAN, and a calculation can end in one that is up to 0.1 eV per atom above the lowest, with another gap and another ranking of the magnetic orders.", "The moments on uranium are the spins alone, without the orbital moment, which opposes the spin and is usually as large or larger. The real moments on uranium, and their order, may be quite different, or they may vanish.", "Without a U, r²SCAN can turn an insulating sulfide or selenide with moments into a metal, as r²SCAN did GaV₄S₈ in our tests, though most such metals had no gap in HSE06 either.", "r²SCAN can give a metal moments that are too large, or that the real one lacks, and can choose the wrong order."], "caution": "Some of these results are doubtful; see the notes after them.", "structure": {"cell": {"a": 3.982, "b": 14.191, "c": 10.242}, "sites": [["K", "4c", 0, 0.2558, 0.25], ["Fe", "4c", 0, 0.5262, 0.25], ["U", "4a", 0, 0, 0], ["S", "4c", 0, 0.9322, 0.25], ["S", "8f", 0, 0.3776, 0.5687]], "relaxed_in": "r²SCAN", "starting_structure": "a calculated one from the Alexandria database"}, "values": {"magnetic_order": "ferrimagnetic", "kind_of_order_is_decided_in_this_method": true, "net_moment_μB_per_formula_unit": 1.0, "magnetisation_T": 0.081, "site_moments_μB": {"Fe": 2.92, "U": -2.04, "S1": 0.08, "S2": 0.08}, "spin_polarisation_at_fermi_level_percent": -100, "whole_band_gap_of_the_insulating_spin_eV": 2.52, "with_spin_orbit": {"sizes_of_spin_moments_μB": {"Fe": 2.92, "U": 1.9}, "net_spin_moment_μB_per_formula_unit": 1.09}, "without_it_on_the_same_k_points": {"sizes_of_spin_moments_μB": {"Fe": 2.92, "U": 2.04}, "net_spin_moment_μB_per_formula_unit": 1.0}, "list_of_orders": [{"order": "the ground state's order (spins opposed in all of the Fe–U pairs at 3.26 Å, none of the U–U pairs at 5.12 Å, none of the Fe–Fe pairs at 5.17 Å and all of the Fe–U pairs at 7.19 Å)", "energy_meV_per_magnetic_atom": 0}, {"order": "the ground state's order (spins opposed in all of the Fe–U pairs at 3.26 Å, none of the U–U pairs at 5.12 Å, none of the Fe–Fe pairs at 5.17 Å and all of the Fe–U pairs at 7.19 Å) with another filling of the orbitals", "energy_meV_per_magnetic_atom": 42}, {"order": "spins opposed in all of the Fe–U pairs at 3.26 Å, none of the U–U pairs at 5.12 Å, none of the Fe–Fe pairs at 5.17 Å and none of the Fe–U pairs at 7.19 Å", "energy_meV_per_magnetic_atom": 42}]}, "ground_state": {"method": "r²SCAN", "program": "dft", "energy_above_hull_meV_per_atom": 0}, "notes_on_the_results": {"notes": ["By their coarse meshes of k-points, the list's energies can be several meV off.", "The polarisation is averaged over about 0.1 eV, and is negative since it favours the minority spin.", "Spins are opposed in all of the Fe–U pairs at 3.26 Å and in none of the Fe–Fe pairs at 3.98 Å.", "This is the lowest state found from 12 collinear starts. The list's distances and energies, per Fe or U atom, are from rougher runs with fewer k-points, on the structure relaxed from parallel spins. Some spins of a parallel start turned over by themselves, so there is no relaxed parallel state to compare with. The list leaves out further states, from +82 up.", "It is a half-metal, with its gap in the majority spin. r²SCAN puts the filled 5f levels of uranium too high and the empty ones too low, which can close a gap, and then makes its magnetic order and spin polarisation unreliable."]}}